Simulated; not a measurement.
{"formula": "Rb2In2As2O7", "space_group": "P-3m1", "property": "spin–orbit splittings at the band edges", "method": {"name": "r²SCAN with spin–orbit coupling", "program": "dft", "known_error": "In our tests on 11 semiconductors with no atom heavier than tellurium, r²SCAN's split-off energies were typically 5% under the measured ones (in Carrier and Wei, arXiv:cond-mat/0403409), while its gaps are usually too narrow, and its spin splittings have had only one test against measurement (Sakano et al., arXiv:1205.3005)."}, "notes": ["The bands, and so the gap, were made self-consistent with spin–orbit coupling, with no atom moved.", "The crystal has an inversion, which with time reversal keeps every level twofold, so no band's spins are split.", "The remaining notes are on the crystal's structure and ground state.", "The gap in r²SCAN is typically 20 to 30% too narrow, by our tests."], "values": {"r²SCAN_gap_without_the_coupling_eV": 3.43, "r²SCAN_gap_with_the_coupling_eV": 3.43, "valence_top_at": "L", "conduction_bottom_at": "Γ", "valence_spin_splitting_meV": 0, "valence_spin_splitting_coefficient_α_eV_Å": 0, "conduction_spin_splitting_meV": 0, "conduction_spin_splitting_coefficient_α_eV_Å": 0}, "structure": {"cell": {"a": 5.868, "c": 9.314}, "sites": [["Rb", "2d", "1/3", "2/3", 0.4107], ["In", "2c", 0, 0, 0.2103], ["As", "2d", "1/3", "2/3", 0.7925], ["O", "1a", 0, 0, 0], ["O", "6i", 0.1835, 0.8165, 0.6936]], "relaxed_in": "r²SCAN", "starting_structure": "a guess, made by putting other elements into a structure that a learned potential had relaxed, and scaling its cell"}, "ground_state": {"method": "r²SCAN", "program": "dft", "energy_above_hull_meV_per_atom": 91, "magnetic_order": "none"}, "notes_on_the_results": {"notes": ["Without the coupling, neither edge is a threefold level that lies clear of the other bands, so no split-off energy is given."]}, "run_times": {"this_property": ["r²SCAN+SOC single point with band energies (13 atoms, 36 k-points, with a search for the band edges over many further k-points): 6 s on 16 vCPUs (AMD EPYC)."]}}